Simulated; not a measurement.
{"formula": "LaZnSn", "space_group": "P6_3/mmc", "property": "Mössbauer parameters", "of": {"nucleus": "119Sn"}, "method": {"name": "r²SCAN", "program": "dft", "known_error": "In our tests its isomer shifts missed 27 measured ones by 0.12 mm/s on average, and its splittings were typically a quarter off, and too large for tin(II)."}, "notes": ["The parameters are for atoms at rest. Velocities are for the γ ray of 23.87 keV. The splitting has the sign of eQVzz, for the excited level's tabulated quadrupole moment Q of −132 mb (Stone, IAEA, INDC(NDS)-0833, 2021).", "The isomer shift is against CaSnO₃ or SnO₂, from the density at the nucleus by a straight line that is fitted to the measured shifts of 27 sites. How well it ranks similar crystals hasn't been tested.", "Spin–orbit coupling is left out, which can move the gradients at and beside Sn. In our tests it moved some heavy elements' by next to nothing, and Bi's in Bi₂Se₃ by over half.", "The remaining notes are on the crystal's structure and ground state.", "A crystal with this formula and space group has been made, but this one began from another, predicted structure, and needn't have the same arrangement of atoms."], "structure": {"cell": {"a": 4.504, "c": 9.016}, "sites": [["La", "2a", 0, 0, 0], ["Zn", "2c", "1/3", "2/3", 0.25], ["Sn", "2d", "1/3", "2/3", 0.75]], "relaxed_in": "r²SCAN", "starting_structure": "a calculated one from the Alexandria database"}, "values": {"sites": {"Sn": {"isomer_shift_mm_per_s": 1.69, "quadrupole_splitting_mm_per_s": 0.41, "Vzz_1e21_V_per_m2": -4.93, "asymmetry": 0, "Vzz_axis": "along c"}}}, "ground_state": {"method": "r²SCAN", "program": "dft", "energy_above_hull_meV_per_atom": 45, "magnetic_order": "none"}, "notes_on_the_results": {"notes": ["By Löwdin's projections, Sn's valence shell holds 1.45 s and 3.58 p electrons, of which the p orbital along the axis of Vzz holds 1.24 electrons, and the two across it 1.17 each on average. These counts move charge from anions to cations, so they compare only between sites with like neighbours, and to about 0.03 electron. In our tests an imbalance of under 0.2 electron followed the gradient poorly. In a few test crystals an s electron was worth about +3.6 mm/s of shift, and a p electron −0.4.", "The remaining notes are on the crystal's structure and ground state.", "The crystal lies 45 meV per atom above another structure of this formula, one from the Materials Project in space group P6_3/mmc too but with its atoms arranged differently."]}, "run_times": {"this_property": ["r²SCAN single point with electric field gradients, 2 runs (6 atoms): 34 s (1,372 k-points) and 53 s (2,916 k-points) on 4 vCPUs (Intel Xeon).", "r²SCAN single point (6 atoms, 726 k-points): 34 s on 4 vCPUs (Intel Xeon).", "Together these used 8.1 vCPU-minutes."]}}